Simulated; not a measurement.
{"formula": "Al5C3N", "space_group": "P6_3/mmc", "property": "point defect", "of": {"defect": "P on C's site", "site": ["C", "2a", 0, 0, 0]}, "method": {"name": "r²SCAN supercell at one k-point, searched from several starting structures in PBEsol, corrected for its size, and set against HSE06's band edges", "program": "VASP 6.6.1, with our DFT code for the band edges and the permittivity, and pydefect 0.10.1 for the correction", "known_error": "Twenty donors' levels were 0.15 eV from measured ones on average, but the seven deeper than 0.1 eV were 0.4 off and the worst 1.4; formation energies were 0.5 eV off for Schottky and Frenkel pairs, nearly all in halides, and a like calculation of neutral oxygen vacancies was 0.8 eV off."}, "notes": ["Charges from +1 to −1 were calculated, in a supercell of 126 atoms whose images lie 8.8 Å apart. There, at one mean-value k-point, away from Γ, VASP relaxed nine defect structures with PBEsol, and then, with r²SCAN, the best at each charge that the defect held. A relaxation stops, often at its first step in the second functional, once it is predicted to gain under 4 meV more in the first or 8 meV in the second, and that gain is counted. One that runs out of steps may have up to 50 meV left. The size correction (after Kumagai and Oba) uses a static permittivity of 14 to 25 by axis. Of two sites it is on the one that is lowest at a charge of +1, by 0.90 eV in PBEsol. Its other charges were started only there, and on another site its levels may differ.", "Aligned by the mean electrostatic potential, HSE06's valence-band top lies 0.53 eV below r²SCAN's, and its conduction-band bottom 0.05 eV below r²SCAN's, whose gap is 1.84 eV with the supercell's settings. Unless it is said below, a deep level stays put while those edges move, so its depth changes by that edge's shift.", "Only the nearest neighbours are listed, so longer bonds may be left out.", "The remaining notes are on the crystal's structure and ground state.", "A measured crystal that otherwise matches it is reported with a distortion to a lower symmetry, which the calculated one lacks.", "The gap in r²SCAN is typically 20 to 30% too narrow, by our tests."], "caution": "Some of these results are doubtful; see the notes after them.", "structure": {"cell": {"a": 3.328, "c": 20.806}, "sites": [["Al", "2c", "1/3", "2/3", 0.25], ["Al", "4e", 0, 0, 0.1541], ["Al", "4f", "1/3", "2/3", 0.0479], ["C", "2a", 0, 0, 0], ["C", "4f", "1/3", "2/3", 0.14], ["N", "2b", 0, 0, 0.25]], "relaxed_in": "r²SCAN", "starting_structure": "a measured one from the Crystallography Open Database"}, "values": {"host_band_gap_eV": 2.32, "stable_charges": [1, 0], "transition_levels": [{"charges": "+1/0", "above_valence_band_eV": 2.3, "below_conduction_band_eV": 0.02, "kind": "shallow donor"}], "formation_energy_with_fermi_level_at_valence_band_top_eV": {"+1": -0.33, "0": 1.97}, "formation_energy_with_fermi_level_in_mid_gap_eV": 0.82, "growth_for_these_energies": {"favours_the_defect": "most", "chemical_potentials_from_elements_at_0_K_eV": {"P": -1.49, "C": -0.51}, "in_equilibrium_with": ["the phases into which the crystal would decompose, in its place", "elemental Al", "solid AlN from the Materials Project", "solid AlP from the Materials Project"]}}, "ground_state": {"method": "r²SCAN", "program": "our DFT code", "energy_above_hull_meV_per_atom": 47, "magnetic_order": "none"}, "notes_on_the_results": {"notes": ["The level (+1/0) is shallow: no deeper state of its electron was found by a search that began in PBEsol, and a hydrogen-like model with a calculated band mass of 0.36 free-electron masses binds it by roughly 0.017 eV.", "At a charge of +1, it has 6 Al at 2.39 Å, where C had 6 Al at 2.16 Å.", "These energies put the crystal 47 meV per atom above its competing phases of other formulas, so it is taken as level with them, which narrows the chemical potentials' range or fixes them.", "At a charge of −1 the extra electrons spread widely from each of the search's usual starting structures that settled in PBEsol, whose conduction band lies too low. So four distorted starting structures were relaxed again at a k-point where that band lies 0.92 eV higher. The lowest structure that kept those electrons localised wasn't the best at that charge back at the usual k-point. A DX centre isn't ruled out.", "With the Fermi level at the valence-band top, the formation energy is 4.71 eV at a charge of −1. By these runs that charge is never stable, and in a larger cell the defect may not keep it.", "N₂ is taken as no richer than at 1000 K and 1 bar, and all else is at 0 K. With the Fermi level less than 0.33 eV above the valence-band top its energy is below zero, so it would form until it had pushed the Fermi level back.", "The remaining notes are on the crystal's structure and ground state.", "The crystal's relaxation began in space group P6_3mc with 18 atoms in the primitive cell, and ended within 0.03 Å of the higher symmetry of space group P6_3/mmc."]}, "run_times": {"this_property": ["Our DFT code, r²SCAN single point (18 atoms, 98 k-points): 6 s on 4 vCPUs (AMD EPYC).", "Our DFT code, HSE06 single point with band energies (18 atoms, 98 k-points, bands at 1 k-point): 44 s on 16 vCPUs (AMD EPYC).", "Our DFT code, r²SCAN single point with band energies (18 atoms, 162 k-points, bands at 4 k-points): 10 s on 4 vCPUs (AMD EPYC).", "Our DFT code, r²SCAN DFPT Γ-point phonons, permittivity and Born charges with their ground state (18 atoms, 128 k-points, further k-points of its own for the field's response): 25 s on 16 vCPUs (AMD EPYC).", "pydefect, finite-size charge corrections, 11 runs: 2 to 3 s each on 4 vCPUs (Intel Xeon), summing to 24 s.", "Its runs, timed or not, include those on the perfect crystal, and any on an element, but not those behind its hull of competing phases."]}}